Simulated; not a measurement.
{"film": "amorphous In–Ga–Zn oxide (In:Ga:Zn = 5:1:3)", "defect": "one N in place of an O", "series": "N atoms in place of O in amorphous In–Ga–Zn oxide (In:Ga:Zn = 5:1:3), from site to site", "method": "Plane-wave PAW DFT in our DFT code, at the one k-point (¼, ¼, ¼) and at the film's own fixed lattice. r²SCAN found the structures, with the middle of a smooth cutoff at 330 eV in the searches and then at 540 eV. HSE06, DD-PBE0 and HISS are single points at those structures, at 510 eV. DD-PBE0 has 1/ε∞ = 0.255 of exact exchange, by the film's calculated ε∞, and HISS is a double range-separated hybrid. An even number of electrons was relaxed without spin, and then tested for a lower magnetic state in r²SCAN, but not in the hybrids. \"HSE06, relaxed\" is no single point, but has each structure converged again in HSE06. At each charge DFT relaxed starting structures about the site. Where a first round of those gave a form of the wanted sort, with an even number of electrons, a learned potential proposed more. The lowest form of that sort was taken, which needn't be the lowest in the cell. Where hops were searched, it then settled, step by step, into any lower minimum that it reaches with its charge kept, either over less than 0.2 eV or, if that minimum is no hop away, by a way no higher than its lowest hop. The film wasn't annealed about it. At −1 it's the ion N³⁻ at the chosen O's site, or within 2.5 Å of it. At 0 that N has one hole, and at +1 it's bonded to a neighbouring O, wherever the two then lie. A lone N with two holes, or one that is bonded to several O, wasn't searched. A single hole counts as trapped if two atoms have at least 0.45 of its spin in r²SCAN, by Hirshfeld's moments. r²SCAN tends to spread a hole, and to distort the film too little about it. It may find none where a hybrid would, and the hybrids' single points may bind one too weakly. That, or a missed form, would make the correlation energy U too low. A formation energy has the Fermi level at the same method's conduction edge, counts N from ½N₂ and O from ½O₂ at rest, and has Kumagai and Oba's correction for a charge's images. A level (q/q′) is the Fermi level at which those charges' lowest forms tie. Unless they say otherwise, levels are counted from the same method's conduction edge in the perfect cell, with its atoms at rest, so a positive one is in the band. The valence edge is that cell's highest filled level, and a level under it means that the holes would rather be in the band. Two charges' forms may lie at different places, and what is calculated from both then includes the energy of that move. The edges are from a 2×2×2 mesh through Γ. Electrons that spread over more than a quarter of the atoms are the band's, and give no value. Atoms' charges and spins, lengths and harmonic wavenumbers are r²SCAN's, the last with all but the defect's own atoms held. A free energy adds the ideal gases, those atoms' modes and an O₂'s spin states, less the chosen O's three modes for each O of the film that those atoms include or replace, and no other change in the film's vibrations or edges. To see whether the glass itself had relaxed, each of r²SCAN's forms was undone and relaxed, which can miss a gain. A form one hop away wasn't, and may include one. It's the end of a hop that was recorded, and others may end lower. In, Ga and Zn count as bonded to O, F or N within 2.65, 2.35 and 2.5 Å, and to Cl within 0.35 more. Two anions are bonded within 2.1 Å, or 2.3 with Cl. A metal's count of O leaves out an added O₂. Its bond to O is broken or made if it passes that length by 0.15 Å on both sides. Coordinates are in Å from the middle of the defect's anions, or from the O that has most of a lone hole, as are a form's distances to the chosen site and to other forms. The film's change leaves out any atom that is added or taken out, with its bonds.", "film's_making": "The film is modelled by 6 cubic, periodic and stoichiometric cells of 168 atoms, with no surface and no hydrogen of their own. A learned potential cooled each from a melt, at 10 K/ps from 1,900 to 700 K, at no pressure. 2 more of this film's cells were dropped for beginning to crystallise. r²SCAN relaxed the cells to zero pressure, though a cube keeps a shear stress of about 1 GPa, and aged them: it put a vacancy (neutral, and +2) or a proton at each O, or a hydride beside each metal atom, relaxed, undid that and relaxed again, and kept any form that was over 0.04 eV lower with no O–O or metal–metal bond. A wider search can still find lower ones. A sputtered or ALD film isn't made so, and its structure may differ.", "known_errors": "At 30 sites of ten such defects in three compositions, r²SCAN's search was repeated with up to twice the starts and other random shakes. Of their 55 forms, 51 kept their energy within 0.05 eV. The other four differed by 0.3 to 0.5 eV (20 to 35% of r²SCAN's mean gap), two each way, so a search can miss a lower form. In cells four times as large, relaxed again in r²SCAN at the lower cutoff and with no new search, 55 formation energies moved by 0.13 eV, and 39 levels by 0.12 (root mean squares; both about 9% of that gap). Those of charged added O, of two holes and of two trapped electrons moved by up to 0.5. At the same structures, 16 r²SCAN levels differed in VASP by 0.04 eV, and 47 formation energies by 0.08 (root mean squares; 3 and 6% of that gap). From each method's conduction edge, 27 two-electron levels of added O, and of N, F or Cl in an O's place, lay on average 0.60 eV higher in r²SCAN than in the RPA with G₀W₀'s edge, and 0.42 higher in HSE06 (20 and 14% of G₀W₀'s gap). DD-PBE0's and HISS's differed from the RPA's by 2 and 4% of it (root mean squares).", "lab_check": "No energy or level of this defect in an amorphous film was compared with a measurement, so those and their trends with composition are unchecked. In crystals, the enthalpies of making Zn₃N₂, GaN and InN from their metals' oxides and N₂, with O₂ given off, were compared with measured ones, at 298 K and with r²SCAN's harmonic modes. HSE06's were 8% too low (0.39 eV for each N; a root mean square), which misses our bar of 0.2 eV, DD-PBE0's 8%, r²SCAN's 6% and HISS's 3%. HSE06's changes between metals were off by 22% of the measured changes, within our bar of 50%. In crystalline ZnO, the (0/−1) level's depth under the conduction edge was compared with a measured optical threshold. HSE06's was 45% too shallow (0.95 eV), which misses our bar of 0.3 eV, r²SCAN's 72%, DD-PBE0's 30% and HISS's 27%, though a threshold can overstate a level's depth. There HSE06 puts most of the neutral form's hole on N, as is observed. The level's change between oxides is unchecked. HSE06's gap of amorphous InGaZnO₄ is 21% under measured ones, and DD-PBE0's and HISS's are 8 to 9% over.", "cell": {"atoms": "In40 Ga8 Zn24 O96", "side_Å": 13.02, "film's_density_g/cm³": 6.31}, "site": "cell 4, site 110 (In3Zn), an O that was chosen at random, apart from its cell's others", "that_O_in_the_perfect_film": {"its_metals_(and_how_many_O_each_has)": "Zn at 2.10 Å (4 O), In at 2.10 Å (5 O), In at 2.12 Å (5 O), In at 2.33 Å (6 O)", "Bader_charge_e": -1.31, "electron's_potential_energy_over_the_mean_at_O_eV": -0.1, "atoms_within_3.5_Å_of_it_xyz": "O 0.00 0.00 0.00; Zn 0.30 1.64 1.28; In -1.09 -1.01 1.49; In -0.79 0.55 -1.89; In 1.42 -1.55 -1.00; O 0.23 0.41 2.80; O 0.83 -0.48 -2.74; O -0.05 -3.02 -0.56; O 2.07 -2.19 0.90; O -0.08 2.67 -1.82; O 1.54 2.82 0.50; O -2.56 1.44 -1.43; O -1.58 2.52 1.41; O -2.63 -2.00 0.45; O -1.81 -1.33 -2.59; O -0.03 -2.51 2.43"}, "cell's_gap_eV": {"r²SCAN": 1.19, "HSE06": 2.26, "DD-PBE0": 3.0, "HISS": 3.17, "HSE06, relaxed": 2.32}, "calculated_static_permittivity_in_the_correction": 14.3, "charges": [{"charge": "+1", "starting_structures": "33, of which 1 shared their charge with a band, or had no bond to hold it", "it_is": "N bonded to an O", "bonds": ["O–N at 1.500 Å"], "its_anions": [{"atom": "O", "its_metals_(and_how_many_O_each_has)": "Zn at 1.90 Å (4 O)", "Bader_charge_e": -0.82}, {"atom": "N", "its_metals_(and_how_many_O_each_has)": "In at 2.14 Å (4 O), In at 2.16 Å (4 O), In at 2.26 Å (5 O)", "Bader_charge_e": -0.9}], "from_the_chosen_site_Å": 1.01, "film's_change": {"furthest_move": "O by 1.69 Å", "move_over_0.5_Å": "1 O and 3 Zn", "bonds_broken": "2 In–O and 2 Zn–O", "bonds_made": "3 Zn–O"}, "atoms_within_3.5_Å_xyz": "O 0.46 0.56 0.18; N -0.46 -0.56 -0.18; Zn -0.43 1.34 1.66; In -1.46 -0.05 -2.01; In 0.72 -2.20 -1.19; In -1.75 -1.47 1.30; O -0.60 -0.22 2.86; O -0.77 2.12 -1.99; O 0.11 -1.12 -2.99; O -2.34 1.98 1.27; O 2.66 -1.35 -1.48; O 1.44 -3.09 0.58", "its_own_atoms'_wavenumbers_cm⁻¹": [781, 609, 488, 436, 269, 190], "highest_filled_Kohn–Sham_level,_where_it's_over_the_valence_edge_and_lies_at_the_defect,_from_the_conduction_edge_eV": {"r²SCAN": -0.38, "HSE06": -1.31, "DD-PBE0": -2.05, "HISS": -2.18, "HSE06, relaxed": -1.24}, "formation_energy_eV": {"r²SCAN": 5.9, "HSE06": 5.99, "DD-PBE0": 6.34, "HISS": 6.7, "HSE06, relaxed": 5.98}, "of_which_the_images'_correction_in_r²SCAN_eV": 0.08, "to_add_for_a_free_energy_eV": {"against": "1 bar of N₂ and 0.2 bar of O₂"}}, {"charge": "0", "starting_structures": "7, of which 1 shared their charge with a band, or had no bond to hold it", "its_anions": [{"atom": "N", "its_metals_(and_how_many_O_each_has)": "Zn at 2.03 Å (3 O), In at 2.13 Å (4 O), In at 2.17 Å (4 O), In at 2.44 Å (5 O)", "Bader_charge_e": -1.21, "spin": 0.7}], "atoms_with_at_least_0.1_of_the_hole's_spin": [{"atom": "N", "its_metals_(and_how_many_O_each_has)": "Zn at 2.03 Å (3 O), In at 2.13 Å (4 O), In at 2.17 Å (4 O), In at 2.44 Å (5 O)", "Bader_charge_e": -1.21, "spin": 0.7, "is_the_defect's_own_atom": true}], "from_the_chosen_site_Å": 0.1, "film's_change": {"furthest_move": "In by 0.11 Å"}, "atoms_within_3.5_Å_xyz": "N 0.00 0.00 0.00; Zn 0.32 1.58 1.24; In -1.01 -1.11 1.51; In -0.66 0.54 -1.99; In 1.48 -1.63 -1.06; O 0.34 0.39 2.83; O 0.93 -0.55 -2.80; O -2.44 1.38 -1.45; O 0.02 -3.11 -0.58; O 2.12 -2.22 0.88; O 0.00 2.65 -1.86; O 1.60 2.78 0.50; O -1.52 2.50 1.43; O -2.55 -2.10 0.47; O -1.72 -1.38 -2.61", "formation_energy_eV": {"r²SCAN": 4.96, "HSE06": 5.05, "DD-PBE0": 5.06, "HISS": 5.16, "HSE06, relaxed": 5.02}}, {"charge": "−1", "starting_structures": "20", "it_is": "a nitride ion", "its_anions": [{"atom": "N", "its_metals_(and_how_many_O_each_has)": "Zn at 1.97 Å (3 O), In at 2.08 Å (4 O), In at 2.09 Å (4 O), In at 2.20 Å (5 O)", "Bader_charge_e": -1.56}], "from_the_chosen_site_Å": 0.05, "film's_change": {"furthest_move": "O by 0.15 Å"}, "atoms_within_3.5_Å_xyz": "N 0.00 0.00 0.00; Zn 0.28 1.54 1.20; In -1.14 -1.04 1.39; In -0.85 0.54 -1.83; In 1.33 -1.46 -0.96; O 0.24 0.47 2.87; O 0.77 -0.47 -2.81; O -0.10 -3.04 -0.56; O 2.05 -2.24 0.90; O 1.48 2.87 0.52; O -0.14 2.71 -1.82; O -1.63 2.53 1.41; O -2.63 1.50 -1.57; O -2.72 -2.10 0.47; O -1.87 -1.35 -2.60; O -0.09 -2.51 2.42", "its_own_atoms'_wavenumbers_cm⁻¹": [674, 546, 460], "highest_filled_Kohn–Sham_level,_where_it's_over_the_valence_edge_and_lies_at_the_defect,_from_the_conduction_edge_eV": {"r²SCAN": -0.69, "HSE06": -1.63, "DD-PBE0": -2.36, "HISS": -2.41, "HSE06, relaxed": -1.71}, "formation_energy_eV": {"r²SCAN": 4.33, "HSE06": 4.07, "DD-PBE0": 3.76, "HISS": 3.86, "HSE06, relaxed": 4.03}, "of_which_the_images'_correction_in_r²SCAN_eV": 0.11, "to_add_for_a_free_energy_eV": {"against": "1 bar of N₂ and 0.2 bar of O₂", "100 °C": -0.04}}], "between_the_charges'_forms_in_r²SCAN_Å": {"+1 and 0": 1.0, "+1 and −1": 1.0, "0 and −1": 0.1}, "levels_from_the_conduction_edge_eV": {"(+1/−1)": {"r²SCAN": -0.79, "HSE06": -0.96, "DD-PBE0": -1.29, "HISS": -1.42, "HSE06, relaxed": -0.98}, "(+1/0)": {"r²SCAN": -0.94, "HSE06": -0.93, "DD-PBE0": -1.27, "HISS": -1.54, "HSE06, relaxed": -0.97}, "(0/−1)": {"r²SCAN": -0.63, "HSE06": -0.98, "DD-PBE0": -1.3, "HISS": -1.3, "HSE06, relaxed": -0.99}}, "those_levels_over_the_valence_edge_eV": {"(+1/−1)": {"r²SCAN": 0.41, "HSE06": 1.3, "DD-PBE0": 1.71, "HISS": 1.75, "HSE06, relaxed": 1.34}, "(+1/0)": {"r²SCAN": 0.25, "HSE06": 1.33, "DD-PBE0": 1.73, "HISS": 1.63, "HSE06, relaxed": 1.35}, "(0/−1)": {"r²SCAN": 0.56, "HSE06": 1.28, "DD-PBE0": 1.7, "HISS": 1.86, "HSE06, relaxed": 1.33}}, "correlation_energy_U,_the_second_electron's_level_less_the_first's_eV": {"r²SCAN": 0.31, "HSE06": -0.05, "DD-PBE0": -0.03, "HISS": 0.24, "HSE06, relaxed": -0.02}, "stablest_of_these_charges_at_the_conduction_edge,_before_any_hop": {"r²SCAN": "−1", "HSE06": "−1", "DD-PBE0": "−1", "HISS": "−1", "HSE06, relaxed": "−1"}, "those_methods_agree_on_it": true, "formation_energy_of_this_site's_bare_vacancy,_before_any_settling_elsewhere,_by_charge_eV": {"+2": {"r²SCAN": 2.51, "HSE06": 2.79, "DD-PBE0": 3.47, "HISS": 4.03, "HSE06, relaxed": 2.81}, "0": {"r²SCAN": 3.52, "HSE06": 3.23, "DD-PBE0": 3.25, "HISS": 3.57, "HSE06, relaxed": 3.22}}, "energy_of_filling_it_from_½N₂,_with_electrons_at_the_conduction_edge_eV": {"from charge 0 to −1": {"r²SCAN": 0.81, "HSE06": 0.84, "DD-PBE0": 0.51, "HISS": 0.29, "HSE06, relaxed": 0.8}, "from charge +2 to −1": {"r²SCAN": 1.82, "HSE06": 1.28, "DD-PBE0": 0.29, "HISS": -0.17, "HSE06, relaxed": 1.22}}, "note_on_the_runs": "A run of rough relaxations has up to four, with the time of all and the steps of the longest.", "run_times": ["rough r²SCAN relaxations of a search, in our DFT code, 31 runs (168 atoms): 72 to 1,081 s each on 4 vCPUs (AMD EPYC, Intel Xeon).", "relaxations with a learned potential, and not DFT, 2 runs (168 atoms): 6 s each on one shared H100.", "r²SCAN relaxation and single point, in our DFT code, 3 runs (168 atoms): 157 to 685 s each on 8 vCPUs (AMD EPYC, Intel Xeon).", "single points in HSE06, DD-PBE0, HISS, with the search for lower states, in our DFT code, 3 runs (168 atoms): 39 to 139 s each on one H100.", "HSE06 relaxation and single point, in our DFT code, 3 runs (168 atoms): 25 to 79 s each on one H100.", "r²SCAN force constants by finite differences, in our DFT code, 3 runs (168 atoms): 161 to 408 s each on 8 vCPUs (AMD EPYC, Intel Xeon).", "the molecule N₂ in each method, with its modes, in our DFT code (2 atoms): 208 s on 8 vCPUs (AMD EPYC 9755).", "the molecule O₂ in each method, in our DFT code (2 atoms): 43 s on one H200.", "rough r²SCAN relaxations of a search, in our DFT code (168 atoms): 12 s on one H200.", "r²SCAN relaxation and single point, in our DFT code (168 atoms): 15 s on one H200.", "single points in HSE06, DD-PBE0, HISS, with the search for lower states, in our DFT code (168 atoms): 44 s on one H200.", "HSE06 relaxation and single point, in our DFT code (168 atoms): 25 s on one H200.", "single points in r²SCAN, HSE06, DD-PBE0, HISS, with the search for lower states, in our DFT code (168 atoms): 146 s on one H200.", "single points in HSE06, with the search for lower states, in our DFT code (168 atoms): 41 s on one H200."]}